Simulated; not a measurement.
{"material": "amorphous Al₆₀Si₂₁Ge₁₀Y₉ oxide", "family": "silicate glasses and oxynitrides", "design": {"base": "Al", "second": "Si", "second_percent": 21, "third": "Ge", "third_percent": 10, "fourth": "Y", "fourth_percent": 9, "nitrogen": 0}, "nominal_atomic_percent": {"Al": 22.6, "Ge": 3.77, "O": 62.34, "Si": 7.91, "Y": 3.39}, "method": "One cell of this glass, which learned potentials quenched from the melt and DFT then relaxed. One cell's values scatter about the glass's. Springs kept the hot anions from pairing. So fast a quench leaves more disorder than a real glass has, and the composition may really crystallise or unmix. VASP then calculated the cells in r²SCAN+rVV10 at one k-point, without spin. A cell counts as relaxed if no force is over 0.15 eV/Å. A learned potential proposes how the ions follow a strain or a field, and directions in which it slides are pinned. That can leave one cell's modulus a fifth too high. The moduli are Voigt's averages, an upper bound. Neighbours are counted within 1.32 times the cation's usual distance to its three nearest anions, and their means are over the cations. The mean bond length averages each kind of bond's median. The formation energy is from the elements' crystals and molecules, whose runs had their own cutoff and k-meshes, with no correction. The electrons' responses are plain r²SCAN's. The spectrum is of independent electrons on a finer mesh, with the empty bands raised by HSE06's shift. Tauc's line is fitted where α is 30,000 to 200,000 per cm, and no gap is given where it ends well below the cells' lowest transitions. The index is at 633 nm, from ε∞ in a finite field, with that spectrum's dispersion.", "check_against_measurements": {"summary": "Against measurements on dense films and bulk glasses of oxides and oxynitrides, this method's mean error, and its root-mean-square error in a change, were: density 1% low and 5% (45 cases); Young's modulus 18% low and 21% (29 cases); index 1% high and 3% (34 cases); dielectric constant κ 3% low and 37% (76 cases); Tauc gap 13% low and 23% (31 cases, and 1 with no value). Over amorphous materials of all sorts, they were 1% high and 2% for 50 bond lengths, and 1% high and 13% for 53 coordination numbers. No formation energy or thermal conductivity was compared.", "properties": {"density": {"bar": "met", "least_change_taken_as_resolved": "12%"}, "Young's modulus": {"bar": "missed, with an error in a change of 21% (23% among films), against a bar of 11% and 64% for predicting no change", "least_change_taken_as_resolved": "26%"}, "refractive index": {"bar": "missed, with an error in a change of 4.1% among films, against a bar of 3.5% and 19% for predicting no change", "least_change_taken_as_resolved": "7%"}, "dielectric constant κ": {"bar": "missed, with an error in a change of 37% (45% among films), against a bar of 15% and 90% for predicting no change", "least_change_taken_as_resolved": "57%"}, "Tauc gap": {"bar": "missed, with an error in a change of 23%, against a bar of 9% and 39% for predicting no change", "least_change_taken_as_resolved": "26%"}, "mean bond length": {"bar": "missed, with an error in a change of 2.7% among films, against a bar of 2% and 22% for predicting no change", "least_change_taken_as_resolved": "4%"}, "mean coordination number": {"bar": "missed, with an error in a change of 13% (15% among films), against a bar of 10% and 69% for predicting no change", "least_change_taken_as_resolved": "17%"}}}, "atoms_in_the_cell": {"Al": 23, "Ge": 4, "O": 63, "Si": 8, "Y": 3}, "density_g_per_cm3": 3.415, "youngs_modulus_gpa": 110.886, "mean_coordination": 4.632, "mean_bond_length_angstrom": 1.834, "formation_energy_ev_per_atom": -3.027, "bulk_modulus_gpa": 80.97, "shear_modulus_gpa": 43.596, "failures": [], "structure_from_the_learned_potential": {"cubic_cell_side_angstrom": 10.559, "positions_angstrom": {"Al": [[0.361, 7.251, 2.693], [8.377, 8.878, 1.636], [3.719, 10.344, 4.226], [1.388, 2.778, 7.813], [6.702, 3.054, 9.22], [6.691, 1.47, 0.913], [8.847, 2.907, 6.282], [0.759, 6.591, 8.873], [2.881, 5.124, 3.463], [8.012, 5.486, 1.611], [4.378, 6.501, 6.103], [4.402, 3.406, 6.747], [4.926, 4.173, 0.973], [6.2, 8.335, 7.968], [2.436, 2.19, 2.254], [5.626, 5.179, 3.938], [7.764, 0.487, 8.441], [6.163, 7.152, 0.412], [0.172, 4.566, 2.128], [7.788, 2.849, 3.207], [3.321, 8.866, 6.934], [4.654, 9.412, 0.161], [2.478, 3.425, 10.424]], "Ge": [[1.233, 6.553, 5.686], [2.212, 0.285, 9.166], [8.194, 7.786, 4.209], [0.989, 3.215, 4.82]], "O": [[5.696, 0.127, 0.499], [3.665, 1.359, 3.327], [2.441, 1.991, 9.374], [9.227, 9.912, 0.568], [1.099, 1.373, 4.85], [8.222, 1.759, 1.862], [5.551, 8.151, 9.635], [4.041, 6.097, 4.445], [5.009, 1.022, 5.257], [0.259, 6.554, 7.147], [4.887, 8.045, 6.867], [3.872, 4.784, 10.142], [4.103, 5.221, 7.402], [7.275, 4.591, 3.107], [6.294, 5.481, 0.776], [7.929, 4.281, 9.167], [0.222, 9.665, 6.125], [7.837, 7.401, 0.857], [10.28, 3.533, 3.544], [6.607, 10.0, 7.64], [4.491, 4.791, 2.564], [1.919, 4.296, 8.797], [8.163, 2.239, 4.784], [0.084, 8.16, 9.207], [9.155, 4.075, 0.876], [9.322, 8.36, 3.015], [8.659, 6.549, 5.357], [5.589, 2.913, 7.899], [8.976, 9.804, 8.61], [0.611, 0.093, 9.894], [7.081, 9.583, 2.584], [0.554, 7.482, 4.448], [7.431, 7.057, 7.58], [2.745, 2.921, 6.637], [4.964, 3.56, 4.935], [6.095, 5.827, 5.677], [7.999, 9.045, 5.381], [1.703, 4.992, 5.115], [2.686, 7.342, 6.305], [1.543, 5.788, 2.459], [6.098, 2.13, 3.006], [9.634, 6.004, 2.279], [2.503, 6.771, 8.98], [2.802, 9.484, 3.018], [7.624, 1.53, 9.798], [3.305, 9.712, 8.451], [8.1, 4.422, 6.619], [5.09, 9.236, 4.18], [1.325, 0.909, 7.54], [1.13, 3.335, 1.103], [0.08, 3.185, 6.44], [1.346, 0.786, 1.823], [5.085, 8.158, 1.532], [10.271, 2.906, 9.268], [2.78, 10.099, 5.759], [10.227, 5.582, 9.689], [6.635, 7.213, 3.455], [3.583, 2.852, 1.109], [0.896, 8.552, 1.553], [8.232, 1.497, 7.128], [2.32, 3.386, 3.564], [2.93, 9.907, 0.342], [6.033, 2.999, 0.305]], "Si": [[1.934, 9.777, 1.729], [9.409, 4.222, 9.754], [4.901, 2.145, 4.08], [10.039, 9.498, 9.792], [7.549, 5.87, 6.407], [5.837, 8.609, 2.936], [3.196, 5.349, 8.773], [1.274, 0.28, 6.016]], "Y": [[7.065, 0.42, 5.527], [10.055, 1.732, 0.687], [9.453, 8.331, 6.977]]}}, "structure_relaxed_by_dft": {"cubic_cell_side_angstrom": 10.543, "positions_angstrom": {"Al": [[0.354, 7.245, 2.68], [8.351, 8.888, 1.648], [3.714, 10.331, 4.228], [1.348, 2.782, 7.814], [6.689, 3.045, 9.192], [6.67, 1.472, 0.914], [8.834, 2.889, 6.264], [0.771, 6.583, 8.868], [2.884, 5.127, 3.45], [8.0, 5.48, 1.603], [4.373, 6.496, 6.083], [4.378, 3.394, 6.72], [4.924, 4.167, 0.967], [6.197, 8.318, 7.959], [2.431, 2.191, 2.245], [5.63, 5.202, 3.913], [7.755, 0.477, 8.426], [6.154, 7.145, 0.416], [0.175, 4.56, 2.134], [7.769, 2.845, 3.196], [3.327, 8.854, 6.927], [4.641, 9.395, 0.154], [2.477, 3.428, 10.405]], "Ge": [[1.227, 6.553, 5.676], [2.21, 0.294, 9.151], [8.191, 7.751, 4.202], [1.023, 3.214, 4.835]], "O": [[5.687, 0.121, 0.508], [3.654, 1.349, 3.31], [2.445, 2.003, 9.353], [9.212, 9.912, 0.581], [1.089, 1.365, 4.841], [8.203, 1.746, 1.86], [5.545, 8.139, 9.622], [4.041, 6.111, 4.421], [5.004, 1.019, 5.231], [0.263, 6.534, 7.148], [4.886, 8.021, 6.864], [3.877, 4.774, 10.114], [4.091, 5.207, 7.371], [7.267, 4.586, 3.096], [6.292, 5.474, 0.773], [7.915, 4.275, 9.156], [0.241, 9.629, 6.133], [7.823, 7.407, 0.864], [10.286, 3.53, 3.552], [6.588, 9.985, 7.627], [4.489, 4.789, 2.553], [1.914, 4.305, 8.778], [8.135, 2.226, 4.77], [0.108, 8.155, 9.198], [9.141, 4.061, 0.875], [9.31, 8.352, 3.008], [8.651, 6.511, 5.352], [5.567, 2.908, 7.877], [8.949, 9.766, 8.613], [0.602, 0.107, 9.876], [7.057, 9.565, 2.618], [0.535, 7.471, 4.434], [7.419, 7.034, 7.579], [2.706, 2.928, 6.602], [4.948, 3.561, 4.923], [6.084, 5.816, 5.665], [7.989, 9.01, 5.38], [1.716, 4.992, 5.11], [2.686, 7.339, 6.289], [1.541, 5.789, 2.45], [6.074, 2.148, 2.967], [9.615, 5.994, 2.276], [2.517, 6.776, 8.972], [2.795, 9.463, 3.023], [7.613, 1.526, 9.777], [3.312, 9.701, 8.443], [8.083, 4.396, 6.62], [5.065, 9.196, 4.205], [1.321, 0.913, 7.535], [1.133, 3.339, 1.104], [0.07, 3.179, 6.437], [1.342, 0.789, 1.824], [5.07, 8.147, 1.531], [10.277, 2.911, 9.241], [2.785, 10.093, 5.761], [10.222, 5.583, 9.698], [6.613, 7.179, 3.451], [3.583, 2.853, 1.103], [0.894, 8.538, 1.537], [8.239, 1.475, 7.113], [2.337, 3.387, 3.554], [2.923, 9.901, 0.344], [6.025, 2.997, 0.291]], "Si": [[1.929, 9.763, 1.731], [9.399, 4.221, 9.739], [4.887, 2.152, 4.057], [10.026, 9.482, 9.79], [7.534, 5.846, 6.404], [5.811, 8.582, 2.951], [3.2, 5.348, 8.75], [1.275, 0.277, 6.01]], "Y": [[7.056, 0.399, 5.511], [10.035, 1.726, 0.695], [9.438, 8.305, 6.979]]}}, "run_times": ["melt and quench on the learned potential PET-MAD-S 1.6 (with VASP's single points, to correct its pressure), 6 runs (98 to 101 atoms): 6,228 to 6,896 s each on 4 vCPUs (AMD EPYC).", "r²SCAN+rVV10 relaxation in VASP, 6 runs (98 to 101 atoms): 314 to 759 s each on 16 vCPUs (AMD EPYC, Intel Xeon).", "r²SCAN response to a field in VASP, 4 runs (98 to 101 atoms): 580 to 1,502 s each on 16 vCPUs (AMD EPYC, Intel Xeon).", "r²SCAN+rVV10 force constants in VASP, 4 runs (98 to 101 atoms): 905 to 1,277 s each on 16 vCPUs (AMD EPYC, Intel Xeon).", "r²SCAN+rVV10 elastic constants in VASP, 6 runs (98 to 101 atoms): 1,300 to 1,836 s each on 16 vCPUs (AMD EPYC, Intel Xeon).", "HSE06 levels in VASP, 4 runs (98 to 101 atoms): 140 to 209 s each on 16 vCPUs (AMD EPYC, Intel Xeon).", "r²SCAN optical spectrum in VASP, 4 runs (98 to 101 atoms): 367 to 1,618 s each on 16 vCPUs (AMD EPYC, Intel Xeon)."]}